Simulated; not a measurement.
{"title": "Further dissociation, on bare Ru(0001): first TiCl₄ dissociates at its bond to Cl; and in this step the fragment gives Cl to the face", "sort": "further dissociation", "process": "Steps of this sort occur in chemical vapour and atomic layer deposition. These molecules and this surface are one of many combinations that were calculated for comparison, and need not be a working process.", "equation": "TiCl₃* → TiCl₂* + Cl*", "notation": "A star marks what is bound to the surface.", "surface": "bare Ru(0001), carrying the product of TiCl₄ → TiCl₃* + Cl*. Its Ti atom is bonded to three Ru of the face's own", "molecules": ["TiCl₄, titanium tetrachloride"], "series": [{"series": "on several surfaces: first TiCl₄ dissociates at its bond to Cl; and in this step the fragment gives Cl to the face", "what_changes": "the surface", "here": "bare Ru(0001)"}, {"series": "on bare Ru(0001): first TiL₄ dissociates at its bond to L; and in this step the fragment gives L to the face", "what_changes": "the ligand L", "here": "Cl"}, {"series": "on bare Ru(0001): TiCl₄ loses one Cl after another, the first as it arrives from the gas", "what_changes": "the number of ligands already lost", "here": 1}], "method": {"slab": "The slab was cut from the bulk crystal, with 4 atomic layers. The lowest 2 are held at the bulk's places. The cell has r²SCAN+rVV10's own lattice constants. For this record DFT relaxed all but the 32 held atoms of the slab's 69 (Ru₆₄TiCl₄), in a periodic cell of 10.79 by 10.79 Å at 120° (1.01 nm²) that is 22.5 Å high.", "dft": "Plane-wave PAW DFT in our DFT code, with a cutoff of 510 eV (around which the plane waves fade out), a 3×3 mesh of k-points shifted from Γ by 0.5 and 0.5 of a step, Gaussian smearing of 0.2 eV and a dipole correction. Structures were converged on r²SCAN+rVV10's own forces, to 0.03 eV/Å unless a doubt says otherwise, by our optimiser, in which a learned potential only chooses the next point. Each energy is then a single point with a search for lower electronic states, magnetic ones included. The values in rev-vdW-DF2 and RPBE are such single points on r²SCAN+rVV10's structures, and not those methods' own minima or saddles. RPBE has no dispersion term, so can put a state that dispersion binds, as it does a large adsorbed molecule, far too high.", "search": "Paths were searched with the potential PET-MAD (PET-MAD-S 1.6, learned from r²SCAN without spin), with D3(BJ) added. From 9 choices of reacting atoms it relaxed 226 poses with the bonds half made, tried to climb from 17 of them to saddles, and drove the bonds from 20 other starts, and found 26 paths, repeats included. The choices were of these sorts: towards a Ru atom bonded to one Cl, nine Ru and one Ti; towards a Ru atom bonded to nine Ru; towards a Ru atom bonded to nine Ru and one Ti. A second learned potential made 142 further searches for saddles. 10 of the lowest paths were then tried in DFT. The record gives one that runs downhill from the gas if there is one, and otherwise the lowest, preferring those without side reactions. Each saddle has a negative curvature in DFT, and was followed down on both sides. A lower path, or another reaction altogether, may exist.", "zero_point_terms": "They are harmonic, from the vibrations of 7 atoms at and around the reacting bonds, with all the others held. Each is for r²SCAN+rVV10's own states, and needn't suit a method whose value is between others.", "warnings": "The optimiser's points go through the program's interface for dynamics, which can warn of a trajectory's energy whenever the search jumps to an unrelated structure. A real change of electronic state at a given structure shows against its single point, and is then listed as a doubt."}, "known_errors": ["This sort of step hasn't been checked against measurements. Where 17 of our saddles' energies from the gas were set against experiments, mostly for small molecules on silicon and metals, r²SCAN+rVV10 was off by 0.38 eV on average (70% of their mean size), and too low in 16. On the same structures the error was 0.30 eV (55%) in rev-vdW-DF2, 0.28 eV (51%) in RPBE.", "In 97 random steps of this kind, searched with one potential, a second search with twice the tries found a path more than 0.1 eV lower, or one with no barrier, in 16, where barriers averaged 0.9 eV. Three slower ones hadn't ended, and neither search can find a mechanism that wasn't among its routes.", "On our structures, mostly of non-metals, VASP's single points repeated 133 of r²SCAN+rVV10's barriers to 0.008 eV on average (1% of their mean size), and 159 reaction energies to 0.012 eV (1%). A finer k-mesh moved such values by under 0.01 eV on average (under 1%), and by 0.17 eV at most.", "Energies are electronic ones, extrapolated to no smearing, with no zero-point, thermal or entropy terms and no spin–orbit coupling. They hold for this slab and coverage, and the slab's size wasn't varied for this case."], "doubts": ["Some of these results are doubtful; see the notes after them."], "reacting_bonds": {"site_and_mechanism": "towards a Ru atom bonded to nine Ru", "bonds_to_break": ["Ti65–Cl66"], "pairs_that_the_search_drew_together": ["Cl66–Ru53"]}, "outcome": "One saddle was found on the path.", "values": [{"quantity": "barrier, for a later part of the step", "definition": "The energy of the saddle less that of the path's start. In RPBE, another of the path's saddles or minima gives a larger value, which is the one given.", "eV": {"r²SCAN+rVV10": 0.16, "rev-vdW-DF2": 0.12, "RPBE": 0.12}, "agreement": "The slab's 2 methods with dispersion span 0.04 eV, or 25% of r²SCAN+rVV10's value.", "zero_point_term_to_add_eV": {"r²SCAN+rVV10": -0.01}}, {"quantity": "reverse barrier, for a part of the step", "definition": "The energy of the saddle less that of the path's end.", "eV": {"r²SCAN+rVV10": 0.25, "rev-vdW-DF2": 0.23, "RPBE": 0.22}, "agreement": "The slab's 2 methods with dispersion span 0.02 eV, or 8% of r²SCAN+rVV10's value.", "zero_point_term_to_add_eV": {"r²SCAN+rVV10": -0.01}}, {"quantity": "reaction energy", "definition": "The energy of the path's end less that of the surface before the step. It's negative where the step releases energy. The product is the minimum in which this path ends, and may not be the lowest.", "eV": {"r²SCAN+rVV10": -0.45, "rev-vdW-DF2": -0.42, "RPBE": -0.1}, "agreement": "The slab's 2 methods with dispersion agree on the sign, and span 0.03 eV, or 7% of r²SCAN+rVV10's value. RPBE, without dispersion, has the same sign as r²SCAN+rVV10.", "zero_point_term_to_add_eV": {"r²SCAN+rVV10": 0.01}}, {"quantity": "reaction energy to the lowest product found", "definition": "The same equation's energy, to the lowest product of a separate search over sites and conformers, which a learned potential proposed and DFT relaxed. No path to that product was calculated. This case's series take this value. Its route or site, before it relaxed: towards a Ru atom bonded to nine Ru and one Ti. In it Ti65 is bonded to Cl68, Cl66, Ru54, Ru50, Ru55 and Ru49; Cl69 is bonded to Ru60, Ru61 and Ru57.", "eV": {"r²SCAN+rVV10": -0.56, "rev-vdW-DF2": -0.52, "RPBE": -0.21}, "agreement": "The slab's 2 methods with dispersion agree on the sign, and span 0.04 eV, or 7% of r²SCAN+rVV10's value. RPBE, without dispersion, has the same sign as r²SCAN+rVV10."}], "notes": ["No rate is given, since the barrier or the vibrations that were calculated don't support one."], "states": {"about": "All of these are r²SCAN+rVV10's, unless a key names another method. An atom's number is its place in the cell, and a bonded neighbour is any atom within about 1.3 times the sum of the covalent radii, which at a saddle can be a mere contact. Energies count from the surface before the step, with any arriving gas far away. An imaginary wavenumber is from DFT's curvature along a direction that the optimiser's model gave, so its size is a lower limit. A d band's centre is taken from 10 eV below the Fermi level to 5 eV above. The dipole is the whole cell's, and is positive where its positive end is on top.", "in_order": [{"state": "the surface before the step", "is": "a minimum", "energy_eV": 0.0, "lengths_Å": {"Ti65–Cl66": 2.33, "Cl66–Ru53": 3.16}, "bonded_neighbours_Å": {"Ru53": "9 Ru at 2.56 to 2.74", "Ti65": "Cl69 2.21, Cl68 2.32, Cl66 2.33, Ru50 2.35, Ru54 2.92, Ru55 2.92", "Cl66": "Ti65 2.33, Ru54 2.48"}, "bader_charges_e": {"Ru53": 0.01, "Ti65": 1.71, "Cl66": -0.57}, "work_function_eV": 5.22, "d_band_centres_from_the_fermi_level_eV": {"Ru53": -1.73, "Ti65": 0.48}, "dipole_e_Å": -0.04}, {"state": "the path's start", "is": "a minimum", "energy_eV": -0.35, "lengths_Å": {"Ti65–Cl66": 3.05, "Cl66–Ru53": 2.51}, "bonded_neighbours_Å": {"Ru53": "Cl66 2.51, 9 Ru at 2.56 to 2.78", "Ti65": "Ru50 2.27, Ru54 2.46, Ru55 3.00, Ru49 3.00, Cl68 2.33, Cl69 2.35", "Cl66": "Ru54 2.46, Ru58 2.48, Ru53 2.51"}, "bader_charges_e": {"Ru53": 0.1, "Ti65": 1.51, "Cl66": -0.51}, "work_function_eV": 4.74, "dipole_e_Å": 0.22, "other_bonds_since_the_reactants": "Ru49–Cl69 and Ru58–Cl66 formed"}, {"state": "the saddle", "is": "a saddle", "energy_eV": -0.19, "lengths_Å": {"Ti65–Cl66": 3.54, "Cl66–Ru53": 2.44}, "imaginary_wavenumber_per_cm": 94, "bonded_neighbours_Å": {"Ru53": "Cl66 2.44, 9 Ru at 2.56 to 2.77", "Ti65": "Cl68 2.33, Cl69 2.34, Ru50 2.34, Ru54 2.41, Ru55 2.98, Ru49 3.00", "Cl66": "Ru53 2.44, Ru58 2.45"}, "bader_charges_e": {"Ru53": 0.12, "Ti65": 1.5, "Cl66": -0.51}, "work_function_eV": 4.85, "dipole_e_Å": 0.16, "other_bonds_since_the_reactants": "Ru49–Cl69 and Ru58–Cl66 formed, and Ru54–Cl66 parted"}, {"state": "the path's end", "is": "a minimum", "energy_eV": -0.45, "lengths_Å": {"Ti65–Cl66": 4.36, "Cl66–Ru53": 2.48}, "bonded_neighbours_Å": {"Ru53": "Cl66 2.48, 9 Ru at 2.57 to 2.76", "Ti65": "Cl68 2.32, Cl69 2.34, Ru54 2.37, Ru50 2.39, Ru55 2.96, Ru49 3.01", "Cl66": "Ru57 2.46, Ru53 2.48, Ru58 2.49"}, "bader_charges_e": {"Ru53": 0.11, "Ti65": 1.49, "Cl66": -0.49}, "work_function_eV": 4.81, "dipole_e_Å": 0.18, "other_bonds_since_the_reactants": "Ru49–Cl69, Ru57–Cl66 and Ru58–Cl66 formed, and Ru54–Cl66 parted"}]}, "structures": {"about": "Positions in Å of the reacting groups and the atoms that hold them, with the vacuum along +z. The slab is periodic in its plane, so two bonded atoms may be printed a cell apart. The minima and saddles are r²SCAN+rVV10's.", "the path's start": "Ru49 1.30 0.76 12.37; Ru50 -0.09 3.10 12.33; Ru53 4.08 0.79 12.30; Ru54 2.76 3.08 12.36; Ru55 1.37 5.47 12.38; Ru57 6.77 0.77 12.29; Ru58 5.41 3.13 12.30; Ti65 1.16 3.11 14.23; Cl66 4.12 2.34 14.27; Cl68 1.48 5.32 14.89; Cl69 1.12 0.84 14.87", "the saddle": "Ru49 1.31 0.77 12.37; Ru50 -0.10 3.10 12.33; Ru53 4.08 0.81 12.30; Ru54 2.73 3.11 12.31; Ru55 1.37 5.47 12.39; Ru57 6.76 0.78 12.29; Ru58 5.39 3.11 12.32; Ti65 1.27 3.13 14.22; Cl66 4.62 2.00 14.36; Cl68 1.50 5.34 14.90; Cl69 1.26 0.88 14.87", "the path's end": "Ru49 1.33 0.77 12.37; Ru50 -0.08 3.09 12.33; Ru53 4.07 0.81 12.30; Ru54 2.74 3.11 12.30; Ru55 1.38 5.47 12.38; Ru57 6.75 0.79 12.32; Ru58 5.39 3.12 12.33; Ti65 1.37 3.14 14.22; Cl66 5.42 1.53 14.25; Cl68 1.51 5.36 14.89; Cl69 1.41 0.90 14.89"}, "notes_on_the_results": {"doubts": ["The prepared surface is metastable. In r²SCAN+rVV10 the step before also gave a product 0.35 eV lower, in which a further proton or ligand had moved.", "At the path's start Ti65–Cl66 parted already. No saddle was located for that, and one may lie higher.", "The barrier counts from the path's start, in which a bond has already changed, and which lies 0.35 eV below the surface from which the reaction energy counts."]}, "run_times": ["search for the lowest product with the learned potential PET-MAD and D3(BJ), 2 runs (69 atoms): 318 to 398 s each on 16 vCPUs (AMD EPYC).", "first guesses at the step's saddles with the learned potential PET-MAD and D3(BJ), 2 runs (69 atoms): 251 to 295 s each on 16 vCPUs (AMD EPYC).", "relaxations with a learned potential, and not DFT, 2 runs (69 atoms): 13 to 33 s each on one shared H100.", "checks of the proposed structures with the learned potential PET-MAD and D3(BJ), 3 runs (69 atoms): 18 to 99 s each on 8 vCPUs (AMD EPYC, Intel Xeon).", "r²SCAN+rVV10 relaxation in our DFT code, with the learned potential PET-MAD choosing the steps, 10 runs (64 to 69 atoms): 63 to 421 s each on 16 vCPUs (AMD EPYC, Intel Xeon).", "r²SCAN+rVV10 single point in our DFT code, with a search for lower electronic states, 13 runs (64 to 69 atoms): 371 to 1,249 s each on 16 vCPUs (AMD EPYC, Intel Xeon).", "r²SCAN+rVV10 relaxation of a molecule in our DFT code, with the learned potential PET-MAD choosing the steps (5 atoms): 15 s on 8 vCPUs (AMD EPYC).", "r²SCAN+rVV10 single point of a molecule in our DFT code, with a search for lower electronic states (5 atoms): 28 s on 8 vCPUs (AMD EPYC).", "search for the step's paths with the learned potential PET-MAD and D3(BJ) (69 atoms): 721 s on 16 vCPUs (Intel Xeon).", "searches for saddles and their ends with a learned potential, and not DFT, 3 runs (69 atoms): 4 to 75 s each on one shared H100.", "turning groups about their bonds, with no energies: 2 s on 4 vCPUs (AMD EPYC).", "r²SCAN+rVV10 search for saddles and their ends in our DFT code, with the learned potential PET-MAD choosing the steps (69 atoms): 4,975 s on 16 vCPUs (Intel Xeon).", "rev-vdW-DF2 single point in our DFT code, with a search for lower electronic states, 2 runs (69 atoms): 249 to 366 s each on 16 vCPUs (AMD EPYC).", "RPBE single point in our DFT code, with a search for lower electronic states, 2 runs (69 atoms): 258 to 599 s each on 16 vCPUs (AMD EPYC, Intel Xeon).", "rev-vdW-DF2 single points on 3 structures in our DFT code, with a search for lower electronic states (69 atoms): 2,303 s on 16 vCPUs (Intel Xeon).", "RPBE single points on 3 structures in our DFT code, with a search for lower electronic states (69 atoms): 1,241 s on 16 vCPUs (Intel Xeon).", "r²SCAN+rVV10 force constants by finite differences in our DFT code, 4 runs (69 atoms): 821 to 1,055 s each on 16 vCPUs (AMD EPYC, Intel Xeon)."]}